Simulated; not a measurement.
{"step": "Ni(CH2CHCH2)(Cp)* → Ni(Cp)* + CH2CHCH2*", "covered_by": "Ni*, 9 in the cell, or 7.8 a nm²", "abbreviations": {"Cp": "cyclopentadienyl, C5H5"}, "face": "NiSi(111)", "about": "Part of a network of reactions for the thermal atomic layer deposition of NiSi on itself. The slab was cut from the crystal at rev-vdW-DF2's lattice (a = 5.156, b = 3.364, c = 5.600 Å), and is 8.2 Å thick, with its lowest 57% of atoms held and Ni and Si outermost. In rev-vdW-DF2 it had the lowest surface energy, by only 1 to 3%, of 39 endings of 9 low-index faces that aren't polar, each in its smallest cell, at chemical potentials midway between those of the film's equilibria with its two neighbouring solids. In rev-vdW-DF2's tests of this slab with Cl, CO and an adatom, a finer k-mesh than the energies' moved an energy of adsorption by up to 0.01 eV (0.8%), a wider cell (where the site was the same) by 0.009 eV (0.7%), and more held layers by 0.03 eV (2.3%), where the percentages are of those energies' mean size.", "method": "Plane-wave PAW DFT in our DFT code. rev-vdW-DF2 made the structures and vibrations, from starts that learned potentials proposed, and r²SCAN+rVV10, optB88-vdW and RPBE are single points on those structures. optB88-vdW is close kin to rev-vdW-DF2, so their agreement shows little. RPBE has no dispersion, so it binds large fragments too weakly, to the slab and to each other. A star marks what is adsorbed. Energies are electronic, with no zero-point energy unless they say so. PET-MAD ran with D3 dispersion. The slab is Ni42Si48, with its lowest 51 atoms held, in a cell of 1.16 nm² by 25 Å, with a dipole correction. Its k-mesh is 2×2 shifted for structures and 3×3 shifted for energies, which are extrapolated from a Gaussian smearing of 0.2 eV. Each energy had a search for lower electronic states. rev-vdW-DF2's also tested for a magnet, and the other methods have spin only where it found one. But r²SCAN+rVV10, which favours magnets, was tried with spin on this layer in any case. In a bond or a structure the slab's atoms are marked (s) and the layer's (l), and z is from the slab's highest atom under the layer alone. Atoms count as bonded within 1.22 times the sum of their covalent radii plus 0.1 Å, and hollows of different stacking aren't told apart. Wavenumbers are with the slab held still, so by the reduced mass the stretch of a bond to one of its atoms is too low, by up to about half where that atom is much the lighter. The layer is held still too, so the stretch of a heavy atom's bond to one of its light atoms can be several times too low. The layer serves as the surface. Its atoms stay near their places in the lowest arrangement found in which all touch the slab, and none of the slab's moves by over about 1.8 Å. Each energy is taken against that layer alone. Whatever the equation names is added to the whole layer. Whether such a layer would form, or last at a process's temperature, isn't tested here. Each reactant and product is at its lowest found, in a cell of its own with the whole layer.", "the_layer_alone_in_rev-vdW-DF2": {"copies_by_their_bonds": {"Ni to 1 Ni and 3 Si": 6, "Ni to 2 Ni and 3 Si": 3}, "contacts_of_bonding_length_between_copies": {"Ni–Ni": 9}}, "search": "The learned potential PET-MAD began 32 scans, and refined the lowest. DFT tried 3 of its lowest paths, and a lower one may exist. Moves between sites are taken to be faster than the step.", "known_errors": ["Against 15 barriers of small molecules on Ru, Rh, Ir and NiAl, derived from measurements (three are those of functionals that match molecular beams, one of them RPBE), the mean absolute error was 0.41 eV (46% of the mean size) in rev-vdW-DF2, 0.50 (55%) in r²SCAN+rVV10, 0.35 (39%) in optB88-vdW and 0.16 (18%) in RPBE. On average rev-vdW-DF2 put the 7 from the gas 0.56 eV (77%) too low, the 5 splittings on the surface 0.29 eV (31%) too low and the 3 recombinations 0.28 eV (22%) too high. In rev-vdW-DF2, 29 differences between them of over 0.2 eV (0.87 on average) were 58% off, and 86% had the right sign. So rev-vdW-DF2 missed our pass mark (0.2 eV and 25%, with differences under 50% off and 85% right in sign). RPBE met it. Trends between faces are barely tested. No measured case had a halogen, a precursor or a large ligand, or was on Mo or a silicide.", "In all 26 whole reactions that were checked against tabulated enthalpies (of metal halides, carbonyls and RuO₄), all four methods put the way from the gaseous precursor to the film too far uphill, by a mean 1.6 to 1.9 eV a molecule (47% to 57% of the mean size). Their spread doesn't show this error, and how it's shared among the steps is unknown.", "That check is of clean faces. Among spectators only two values were checked, water's binding among O on Ru and CO's barrier to burning among O on Rh (with 0.44 of a layer, against the measured 0.5), and the mean absolute error was 0.18 eV (20% of the mean size) in rev-vdW-DF2, 0.33 (37%) in r²SCAN+rVV10, 0.18 (21%) in optB88-vdW and 0.27 (30%) in RPBE. These are too few for a pass.", "A lower arrangement may exist. A fragment that is no step's reactant has seldom had such a start.", "Of 161 random states and tops on covered faces, a search twice as long from another seed found one lower by over 0.1 eV for 29 (18%), by 1.12 eV at most, and only a higher one for 25. It found one for 1 of the 2 that had none.", "In 14 random cases with no spin in the narrower cells, VASP's r²SCAN+rVV10 gave the saddles' heights over their two ends within 0.008 eV of this program's on average (1.0% of their mean size), and 0.04 eV at worst."], "outcome": "On the lowest proposed path DFT found no saddle, and its start relaxed straight to the products. The top is no stationary point: DFT relaxed it with its reacting coordinates held where PET-MAD's path was highest, and with springs on any other bond within the adsorbate that was about to part.", "top_above_the_reactants_eV": {"covered": {"r²SCAN+rVV10": 0.49, "optB88-vdW": 0.15, "RPBE": -0.02}, "clean": {"rev-vdW-DF2": 0.48, "r²SCAN+rVV10": 0.49, "optB88-vdW": 0.48, "RPBE": 0.43}}, "top_above_the_free_molecule_eV": {"covered": {"r²SCAN+rVV10": -3.79, "optB88-vdW": -3.39, "RPBE": -1.54, "signs": "agree"}, "clean": {"rev-vdW-DF2": -1.44, "r²SCAN+rVV10": -1.66, "optB88-vdW": -1.56, "RPBE": -0.14}}, "rates": {"about": "By transition-state theory, at kT/h over the highest in free energy of the top and the two sides, with no tunnelling, diffusion or count of equivalent paths. Where two fragments meet, a constant is per site, and is to be multiplied by both coverages. The adsorbate's atoms vibrate harmonically on a rigid slab, with imaginary modes and those under 50 cm⁻¹ raised to that, which understates the entropy of what is loosely bound. They leave out the layer's own vibrations and the entropy of its arrangements. The products apart have no energy here, so no rise to them is counted.", "°C": [200, 300, 400], "forward": {"rev-vdW-DF2_zero_point_change_to_the_top_eV": 0.05, "rev-vdW-DF2_prefactor_over_the_top_at_300_°C_per_s": "5.9e+12", "log10_rate_constant_per_s": {"rev-vdW-DF2": [9.4, 10.0, 10.4], "r²SCAN+rVV10": [7.0, 8.0, 8.7], "optB88-vdW": [10.7, 11.0, 11.3], "RPBE": [12.4, 12.5, 12.6], "range": [5.4, 4.5, 3.9], "range_without_RPBE": [3.7, 3.0, 2.6]}}, "from_the_gas": {"about": "Of an ideal gas that is trapped at every collision, and then either leaves or takes this step, on 15 sites a nm².", "collisions_per_site_and_s_at_10_Pa": [6300.0, 5700.0, 5300.0], "log10_chance_per_collision": {"rev-vdW-DF2": [0.0, 0.0, 0.0], "r²SCAN+rVV10": [0.0, 0.0, 0.0], "optB88-vdW": [0.0, 0.0, 0.0], "RPBE": [0.0, 0.0, 0.0], "range": [0.0, 0.0, 0.0], "range_without_RPBE": [0.0, 0.0, 0.0]}}}, "in_rev-vdW-DF2": {"apart": {"Ni(CH2CHCH2)(Cp)*": "Ni to 3 Ni and 2 Si; C to 1 Ni (×5); C to 2 Ni"}, "along_the_path": {"top": {"eV_against_the_top_on_the_structures_mesh": 0.0, "parting_Ni1–C2_Å": 2.11, "bonded": "Ni to 3 Ni and 2 Si; C to 1 Ni (×6)"}, "after": {"eV_against_the_top_on_the_structures_mesh": -0.75, "parting_Ni1–C2_Å": 4.29, "bonded": "Ni to 3 Ni and 2 Si; C to 2 Ni (×2); C to 1 Ni (×4)"}}, "at_the_top": {"bonds_to_the_slab_Å": {"Ni1–Si(s)": [2.34, 2.37], "Ni1–Ni(s)": [2.62], "Ni1–Ni(l)": [2.65, 2.72], "C5–Ni(l)": [2.08], "C7–Ni(l)": [2.02], "C10–Ni(l)": [2.14], "C12–Ni(l)": [2.1], "C16–Ni(l)": [2.3], "C18–Ni(l)": [2.04]}, "own_bonds_Å": {"Ni1–C2": 2.11, "C2–C5": 1.44, "C5–C7": 1.42, "C10–C12": 1.41, "Ni1–C14": 2.07, "C12–C14": 1.47, "C14–C16": 1.45, "C10–C18": 1.47, "C16–C18": 1.43}, "bader_charge_e": -0.49, "bader_charges_e": {"Ni1": 0.17, "C2": -0.15, "C5": -0.1, "C7": -0.17, "C10": -0.11, "C12": -0.13, "C14": -0.12, "C16": -0.12, "C18": -0.13}, "work_function_eV": {"the_layer_alone": 4.85, "with_it": 4.24}, "wavenumbers_cm-1": "42 58 76 103 119 143 145 172 187 242 276 283 337 356 402 455 579 589 596 688 705 740 750 772 784 820 846 860 866 901 938 949 969 1003 1027 1038 1051 1187 1202 1226 1280 1299 1355 1360 1386 1413 1441 2953 2970 2981 3052 3070 3078 3084 3099 3114 3118", "structure_Å": "Ni1 0.00 0.00 1.48; C2 1.27 -1.01 2.83; H3 0.42 -1.49 3.33; H4 1.59 -0.07 3.30; C5 2.35 -1.94 2.63; H6 2.08 -3.01 2.60; C7 3.73 -1.61 2.72; H8 4.45 -2.41 2.88; H9 4.00 -0.64 3.17; C10 -2.38 2.58 2.64; H11 -3.28 3.18 2.55; C12 -2.32 1.18 2.83; H13 -3.19 0.53 2.98; C14 -0.94 0.80 3.15; H15 -0.75 0.00 3.87; C16 -0.17 2.02 3.15; H17 0.84 2.12 3.57; C18 -1.03 3.13 2.86; H19 -0.85 4.16 3.18; Ni(s) 1.36 -0.38 -0.72; Si(s) -0.16 1.35 -0.46; Si(s) -0.23 -1.85 0.06; Ni(l) -2.30 -0.91 0.53; Ni(l) -2.10 1.58 0.78; Ni(l) 3.19 -1.50 0.77; Ni(l) -0.04 3.01 1.08"}}, "notes": ["Ni(CH2CHCH2)(Cp)* is bound differently on the clean face (Ni to 1 Si; C to 1 Si), so the two faces' values are of unlike states.", "The two faces' tops are bound in unlike ways, so their difference includes a change of path."], "doubts": ["Some of these results are doubtful; see the notes after them."], "notes_on_the_results": {"doubts": ["In rev-vdW-DF2 2 of 7 starts of Ni(CH2CHCH2)(Cp)* didn't stay as they were. The lowest of those became Ni(Cp)* + CH2CHCH2*, 0.56 eV below the given state, which may be short-lived."]}, "run_times": ["a search for a fragment's layers with the learned potential PET-MAD (117 atoms): 2,787 s on 16 vCPUs (AMD EPYC).", "anneals by molecular dynamics, and relaxations with a learned potential, and not DFT (99 atoms): 106 s on one shared H100.", "relaxations with a learned potential, and not DFT (99 atoms): 1 s on one shared H100.", "rev-vdW-DF2 relaxation of a slab in our DFT code, 4 runs (99 atoms): 80 to 168 s each on 16 vCPUs (AMD EPYC).", "rev-vdW-DF2 single point on a slab in our DFT code, with a search for lower electronic states, 3 runs (99 to 118 atoms): 52 to 460 s each on 16 vCPUs (AMD EPYC, Intel Xeon).", "a search for a fragment's poses with the learned potential PET-MAD (118 atoms): 1,524 s on 16 vCPUs (Intel Xeon).", "a search for a step's saddles with the learned potential PET-MAD (118 atoms): 1,884 s on 16 vCPUs (Intel Xeon).", "rev-vdW-DF2 search for a saddle and its ends in our DFT code, with the learned potential PET-MAD choosing the steps (118 atoms): 1,217 s on 16 vCPUs (AMD EPYC).", "r²SCAN+rVV10 single point on a slab in our DFT code, with a search for lower electronic states, 3 runs (99 to 118 atoms): 136 to 349 s each on 16 vCPUs (AMD EPYC, Intel Xeon).", "optB88-vdW single point on a slab in our DFT code, with a search for lower electronic states, 2 runs (99 to 118 atoms): 49 to 61 s each on 16 vCPUs (AMD EPYC).", "RPBE single point on a slab in our DFT code, with a search for lower electronic states, 2 runs (99 to 118 atoms): 71 to 97 s each on 16 vCPUs (AMD EPYC, Intel Xeon).", "r²SCAN+rVV10 single point on a slab in our DFT code, with a search for lower electronic states (118 atoms): 301 s on 32 vCPUs (AMD EPYC).", "rev-vdW-DF2 force constants of an adsorbate by finite differences in our DFT code, 4 runs (118 atoms): 408 to 1,070 s each on 16 vCPUs (AMD EPYC, Intel Xeon)."]}